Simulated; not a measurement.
{"formula": "Ti2Al0.75In0.25C", "space_group": "P6_3/mmc", "property": "random alloy", "of": {"alloy": "Ti2Al1-xInxC", "x": 0.25}, "method": {"name": "r²SCAN on a special quasirandom cell of 64 atoms, at 0 K and without the entropy of mixing", "program": "The DFT code, and icet 4.0 for the arrangement", "known_error": "We have no test on such alloys, and in our tests on six alloys of two metals, the mixing energy missed the measured or fitted one by 17 meV per atom on average, and by 48 in Cu–Au."}, "notes": ["Neither end member was found to have moments, and the cell was calculated without spin.", "The cell holds only 4 In atoms, so it is a rough stand-in for a random alloy.", "The distances are means over each shared site's 12 nearest atoms.", "Our list of phases has no other structure of this formula, so none was compared."], "values": {"mixing_energy_meV_per_atom": 3.4, "interaction_parameter_eV_per_shared_site": 0.073, "formation_energy_eV_per_atom": -0.789, "density_g_per_cm3": 4.6, "volume_Å3_per_atom": 14.15, "volume_above_vegards_law_percent": 0.0, "mean_nearest_neighbour_distances_Å": {"Ti–Al": 2.92, "Ti–In": 2.94, "Al–Al": 3.05, "Al–In": 3.1, "In–In": 3.14}}, "structure": {"cell": {"a": 3.074, "c": 13.833}, "sites": [["Ti", "4f", "1/3", "2/3", 0.5821], [{"Al": 0.75, "In": 0.25}, "2c", "1/3", "2/3", 0.25], ["C", "2a", 0, 0, 0]], "relaxed_in": "r²SCAN", "starting_structure": "one between the relaxed Ti2AlC and Ti2InC, both begun in the structure of Ti2AlC, which is a calculated one from the Materials Project"}, "ground_state": {"method": "r²SCAN", "program": "dft", "energy_above_hull_meV_per_atom": 3}, "notes_on_the_results": {"notes": ["The mixing energy takes the end members on the cell's own k-points, and would be 3.3 meV per atom with them on their usual meshes. In our tests on small cells of metals, the k-points left errors of up to 4 meV per atom in the mixing energy.", "The structure is the supercell's average, in Ti2AlC's symmetry, and the atoms lie up to 0.09 Å from its sites. A learned potential took the relaxation's first steps, and DFT finished it.", "The formation energy is relative to ω-Ti (lower in r²SCAN than its usual form), fcc Al, tetragonal In and graphite."]}, "run_times": {"this_property": ["r²SCAN single point, 10 runs (8 atoms): from 7 s (432 k-points, light settings) to 37 s (363 k-points, spin-polarised, light settings) on 4 vCPUs, summing to 3.0 min.", "r²SCAN single point, 3 runs: from 26 s (8 atoms, 864 k-points) to 6.9 min (64 atoms, 108 k-points) on 16 vCPUs, summing to 7.9 min.", "r²SCAN relaxation, 2 runs (8 atoms, 432 k-points, 5 steps): 30 to 37 s each on 4 vCPUs.", "r²SCAN relaxation (64 atoms, 60 k-points, 4 steps): 20 min on 16 vCPUs (AMD EPYC).", "r²SCAN single point with band energies, 2 runs (8 atoms, 507 k-points, bands at 164 k-points): 8 to 15 s each on 4 vCPUs.", "The learned potential PET-MAD, first guess at the structure, which DFT may not use (8 atoms): 12 s on 4 vCPUs (AMD EPYC).", "The learned potential PET-MAD, relaxations of the shaken end members, with the choice of their supercell (64 atoms): 43 s on 4 vCPUs (AMD EPYC).", "icet and the learned potential PET-MAD, search for a special quasirandom structure, and its relaxation to start DFT from (64 atoms): 34 s on 4 vCPUs (AMD EPYC).", "Together these used 8.0 vCPU-hours.", "Its runs, timed or not, include those on its pure end members."]}}